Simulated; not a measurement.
{"formula": "BaSr5Au6", "space_group": "Cmmm", "property": "electric field gradients and quadrupole couplings", "method": {"name": "r²SCAN", "program": "dft", "known_error": "These runs use's own PAW data, which differ from the ground state's."}, "notes": ["The gradients are for atoms at rest. Vzz is the tensor's principal value of largest size. A coupling is the size of eQVzz/h, for the isotope's tabulated quadrupole moment Q (Stone, IAEA, INDC(NDS)-0833, 2021). A site's number counts its element's sites in the structure's order.", "Spin–orbit coupling is left out, which can move the gradients at and beside Au. In our tests it moved some heavy elements' by next to nothing, and Bi's in Bi₂Se₃ by over half."], "caution": "Some of these results are doubtful; see the notes after them.", "values": {"sites": {"Ba": {"Vzz_1e21_V_per_m2": null}, "Sr1": {"Vzz_1e21_V_per_m2": 2.38, "asymmetry": 0.1, "isotope": "87Sr", "quadrupole_coupling_size_MHz": 17.5, "highest_NQR_line_MHz": 2.92}, "Sr2": {"Vzz_1e21_V_per_m2": -1.06, "asymmetry": 0.1, "isotope": "87Sr", "quadrupole_coupling_size_MHz": 7.82, "highest_NQR_line_MHz": 1.3}, "Sr3": {"Vzz_1e21_V_per_m2": null}, "Au1": {"Vzz_1e21_V_per_m2": -5.69, "asymmetry": 0.89, "Vzz_axis": "along b", "isotope": "197Au", "quadrupole_coupling_size_MHz": 75.3, "highest_NQR_line_MHz": 42.3}, "Au2": {"Vzz_1e21_V_per_m2": 5.7, "asymmetry": 0.04, "Vzz_axis": "along its bonds to Ba and Sr", "isotope": "197Au", "quadrupole_coupling_size_MHz": 75.4, "highest_NQR_line_MHz": 37.7}}}, "structure": {"cell": {"a": 5.431, "b": 16.291, "c": 7.665}, "sites": [["Ba", "2a", 0, 0, 0], ["Sr", "2d", 0, 0, 0.5], ["Sr", "4i", 0, 0.3327, 0], ["Sr", "4j", 0, 0.3327, 0.5], ["Au", "4l", 0, 0.5, 0.2605], ["Au", "8n", 0, 0.1699, 0.2536]], "relaxed_in": "r²SCAN", "starting_structure": "a calculated one from the Alexandria database"}, "ground_state": {"method": "r²SCAN", "program": "dft", "energy_above_hull_meV_per_atom": 58, "magnetic_order": "none"}, "notes_on_the_results": {"notes": ["In 10²¹ V/m², Vzz comes out as +0.35 (asymmetry 0.52) at Ba and +0.13 (asymmetry 0.42) at Sr3. That isn't given as a value, since it changes much with the k-points.", "At Au1, a coarser mesh of k-points changes the gradient by 7%.", "By Löwdin's projections in the DFT code, Au1's d orbitals hold 9.71 electrons, and dxy + dx²−y² − (dxz + dyz)/2 − dz² is 0.00, with z along the axis of Vzz; Au2's d orbitals hold 9.71 electrons, and dxy + dx²−y² − (dxz + dyz)/2 − dz² is 0.00, with z along the axis of Vzz. These counts move charge from anions to cations, so they compare only between sites with like neighbours, and to about 0.03 electron. A positive imbalance makes Vzz more positive, but uneven p orbitals, which aren't counted, often outweigh it.", "The gradient at Au1 and Au2 is less sure than the known error says. Those of linear gold(I) were 11 to 38% too small, and those of square-planar gold(III) up to 1.9 mm/s off, most of all where the measured one is near zero.", "At Sr1 and Sr2, a coarser mesh of k-points may change the gradient by up to a quarter, or by 0.04 × 10²¹ V/m² where it is small.", "Where the asymmetry is near 1, Vzz's sign and axis say little."]}, "run_times": {"this_property": ["r²SCAN single point with electric field gradients (12 atoms, 540 k-points): 2.8 min on 4 vCPUs (Intel Xeon).", "r²SCAN single point with electric field gradients on a coarser k-mesh as a check (12 atoms, 270 k-points): 80 s on 4 vCPUs (Intel Xeon).", "r²SCAN single point (12 atoms, 270 k-points): 15 s on 16 vCPUs (AMD EPYC).", "Together these used 21 vCPU-minutes."]}}